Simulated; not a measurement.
{"material": "amorphous La₀.₈Hf₀.₂O₁.₃₇N₀.₁₅ on Si", "family": "amorphous insulators on silicon, germanium and other cubic channels", "design": {"channel": "Si", "host": "La", "guest": "Hf", "share": 0.2, "nitrogen": 0.1}, "what": "one periodic stack of amorphous La₀.₈Hf₀.₂O₁.₃₇N₀.₁₅ and Si(001), with two interfaces", "formula": "Hf8La32N8O68Si88", "method": "A stack is periodic, with two abrupt interfaces on Si(001), and has no native oxide, interlayer, hydrogen or fixed charge. The insulator has just enough extra anions to take the electrons of the faces' cut bonds. The insulator was melted and quenched between the faces by the learned potential PET-MAD, with every mass set to 25 u, under restraints that keep the channel whole, its back bonds free of anions, the anions apart and the film unpolarised. Then r²SCAN relaxed it for up to about eight steps at one k-point, with the channel's inner planes held, and lined up the two sides by the potentials at their atoms. The insulator's edges are medians over 6 cells of the glass alone, which PET-MAD quenched and r²SCAN relaxed. They are from PBE0 with 1/ε∞ of exact exchange, in one snapshot of PET-MAD's zero-point and 300 K vibrations. The channel's edges are HSE06's at r²SCAN's lattice, with the valence edge raised as spin–orbit coupling raises r²SCAN's. The code is our DFT code, but for the channel's lattice and spin–orbit shift and the glass's ε∞, which are VASP's.", "check_against_measurements": {"summary": "This method failed its check, against internal photoemission from one group on 12 channels and photoemission from seven groups on silicon. Between channels, a change in the insulator's conduction edge over the channel's valence edge was 0.68 eV off (root mean square), where 0.5 was allowed and predicting no change gives 0.70. A change of insulator was 0.69 eV off for electrons, against 0.64, and 0.87 for holes, against 0.92. Without silica, both were about twice as far off as predicting no change. Against internal photoemission, the conduction edges of insulators other than silica lay 0.5 eV too low on silicon, on average, and 0.5 eV too high on germanium. Barriers for holes were 0.7 eV too high on average, and Al₂O₃'s and HfO₂'s on silicon 0.9 to 2.3 eV too high. Nine of the alloy channels weren't compared, SiGe among them. The channel's gap, which the barrier for electrons subtracts, is unchecked, as are the density, the permittivity and the bonds.", "properties": {}}, "caveats": ["The potential feels no long-range field, and it sets where the ions near the interface end up, and so the interface's dipole. Melting eight pairs again in r²SCAN moved their mean barriers by up to 0.7 eV, and the standard errors leave that out.", "A stack has a gap if r²SCAN gives it over 0.3 eV at its one k-point. The others are averaged in, and the mean is unsound if they are the majority.", "By our own rule, a cell is partly crystallised if its cations' strongest Bragg peak is over half a perfect crystal's. Glassy ones have 0.15 to 0.4 of it, and some lie between.", "The hybrid's gaps of these glasses can miss those of real films by about 2 eV either way. Silica's is 9.9 eV against a measured 8.9 (Afanas'ev and Stesmans, 2000)."], "against_photoemission": "This very pair wasn't compared. In the check's AlLaO₃ on Si, the insulator's conduction edge over the channel's valence edge is within 0.1 eV of one group's measured value, and the barrier for holes is 0.36 eV above what follows from that group's gap of the insulator. In the check's LaLuO₃ on Si, the insulator's conduction edge over the channel's valence edge is 0.12 eV below one group's measured value, and the barrier for holes is 0.21 eV above what follows from that group's gap of the insulator. In the check's LaScO₃ on Si, the insulator's conduction edge over the channel's valence edge is 0.18 eV below one group's measured value, and the barrier for holes is within 0.1 eV of what follows from that group's gap of the insulator. Nitrogen moves the valence edge, and this design may miss by another amount.", "this_stack": {"electron_barrier_ev": 1.521, "hole_barrier_ev": 1.442, "r2scan_gap_at_one_k_point_ev": 0.205}, "mean_of_all_stacks": {"electron_barrier_ev": 1.389, "hole_barrier_ev": 1.575, "percent_with_a_gap": 70.0}, "partly_crystallised": false, "strongest_bragg_peak_of_the_cations": 0.416, "mean_atom_of_the_channel_faces": {"bonds_to_insulator_anions": 1.938, "bonds_to_insulator_cations": 0.0, "bonds_along_the_face": 0.0, "share_with_under_four_bonds": 0.062}, "largest_force_left_ev_angstrom": 0.19, "quench_ps": 13.8, "structure_from_learned_potential": {"lattice_angstrom": [[10.88, 0.0, 0.0], [0.0, 10.88, 0.0], [0.0, 0.0, 31.261]], "sites_fractional": [["Si", 0.9799, 0.9679, 0.4354], ["Si", 0.2712, 0.2596, 0.441], ["Si", 0.9822, 0.4685, 0.4367], ["Si", 0.2658, 0.7627, 0.437], ["Si", 0.479, 0.9723, 0.4355], ["Si", 0.7572, 0.2664, 0.4264], ["Si", 0.4774, 0.4728, 0.4446], ["Si", 0.7796, 0.7539, 0.4416], ["Si", 0.1306, 0.3648, 0.3943], ["Si", 0.3746, 0.122, 0.3933], ["Si", 0.1254, 0.8685, 0.3916], ["Si", 0.3753, 0.6157, 0.3956], ["Si", 0.6141, 0.3825, 0.3899], ["Si", 0.8736, 0.1143, 0.3915], ["Si", 0.6283, 0.8609, 0.3959], ["Si", 0.8812, 0.6202, 0.3936], ["Si", 0.9997, 0.2459, 0.3492], ["Si", 0.2478, 0.9999, 0.3488], ["Si", 0.0003, 0.7462, 0.3481], ["Si", 0.248, 0.4986, 0.35], ["Si", 0.4979, 0.2472, 0.3483], ["Si", 0.7441, 0.993, 0.3491], ["Si", 0.4983, 0.7434, 0.3503], ["Si", 0.7487, 0.503, 0.3485], ["Si", 0.125, 0.125, 0.3045], ["Si", 0.375, 0.375, 0.3045], ["Si", 0.125, 0.625, 0.3045], ["Si", 0.375, 0.875, 0.3045], ["Si", 0.625, 0.125, 0.3045], ["Si", 0.875, 0.375, 0.3045], ["Si", 0.625, 0.625, 0.3045], ["Si", 0.875, 0.875, 0.3045], ["Si", 0.0, 0.0, 0.261], ["Si", 0.25, 0.25, 0.261], ["Si", 0.0, 0.5, 0.261], ["Si", 0.25, 0.75, 0.261], ["Si", 0.5, 0.0, 0.261], ["Si", 0.75, 0.25, 0.261], ["Si", 0.5, 0.5, 0.261], ["Si", 0.75, 0.75, 0.261], ["Si", 0.125, 0.375, 0.2175], ["Si", 0.375, 0.125, 0.2175], ["Si", 0.125, 0.875, 0.2175], ["Si", 0.375, 0.625, 0.2175], ["Si", 0.625, 0.375, 0.2175], ["Si", 0.875, 0.125, 0.2175], ["Si", 0.625, 0.875, 0.2175], ["Si", 0.875, 0.625, 0.2175], ["Si", 0.0, 0.25, 0.174], ["Si", 0.25, 0.0, 0.174], ["Si", 0.0, 0.75, 0.174], ["Si", 0.25, 0.5, 0.174], ["Si", 0.5, 0.25, 0.174], ["Si", 0.75, 0.0, 0.174], ["Si", 0.5, 0.75, 0.174], ["Si", 0.75, 0.5, 0.174], ["Si", 0.125, 0.125, 0.1305], ["Si", 0.375, 0.375, 0.1305], ["Si", 0.125, 0.625, 0.1305], ["Si", 0.375, 0.875, 0.1305], ["Si", 0.625, 0.125, 0.1305], ["Si", 0.875, 0.375, 0.1305], ["Si", 0.625, 0.625, 0.1305], ["Si", 0.875, 0.875, 0.1305], ["Si", 0.0057, 0.9951, 0.0868], ["Si", 0.2433, 0.2578, 0.0877], ["Si", 0.002, 0.4996, 0.0853], ["Si", 0.2506, 0.7501, 0.0848], ["Si", 0.5005, 0.9999, 0.086], ["Si", 0.7516, 0.2497, 0.0866], ["Si", 0.4993, 0.5032, 0.0879], ["Si", 0.747, 0.7537, 0.0873], ["Si", 0.1359, 0.3878, 0.0386], ["Si", 0.3651, 0.1273, 0.0472], ["Si", 0.1268, 0.8718, 0.0389], ["Si", 0.3818, 0.6278, 0.0419], ["Si", 0.6266, 0.3814, 0.0453], ["Si", 0.8861, 0.1273, 0.0453], ["Si", 0.6301, 0.8804, 0.0407], ["Si", 0.8699, 0.6256, 0.0451], ["Si", 0.0269, 0.2367, 0.0017], ["Si", 0.2322, 0.0293, 0.9984], ["Si", 0.9771, 0.7534, 0.9987], ["Si", 0.2894, 0.4907, 0.9922], ["Si", 0.4776, 0.2698, 0.0092], ["Si", 0.7875, 0.9858, 0.0003], ["Si", 0.523, 0.734, 0.9977], ["Si", 0.7284, 0.5244, 0.9999], ["O", 0.5645, 0.2801, 0.8081], ["La", 0.6633, 0.4645, 0.8185], ["La", 0.0557, 0.1996, 0.5158], ["O", 0.7073, 0.146, 0.5991], ["La", 0.5576, 0.3499, 0.9149], ["O", 0.963, 0.2859, 0.9571], ["O", 0.3918, 0.3765, 0.9829], ["La", 0.5302, 0.7601, 0.5208], ["O", 0.3795, 0.8972, 0.5597], ["O", 0.0421, 0.0183, 0.4781], ["O", 0.2405, 0.3649, 0.8166], ["O", 0.2076, 0.6467, 0.7044], ["Hf", 0.8794, 0.9209, 0.7546], ["O", 0.1931, 0.3283, 0.5566], ["La", 0.1834, 0.456, 0.7446], ["N", 0.7968, 0.4785, 0.5826], ["O", 0.9015, 0.7477, 0.736], ["La", 0.8546, 0.8448, 0.9009], ["O", 0.8791, 0.8678, 0.9859], ["O", 0.868, 0.3657, 0.4406], ["O", 0.516, 0.9911, 0.8003], ["O", 0.8909, 0.8545, 0.8208], ["La", 0.2007, 0.2799, 0.6318], ["La", 0.5366, 0.7791, 0.8349], ["O", 0.9692, 0.2241, 0.6367], ["N", 0.6897, 0.3314, 0.6544], ["La", 0.692, 0.1129, 0.8229], ["La", 0.3273, 0.5787, 0.6432], ["O", 0.5827, 0.6497, 0.5838], ["O", 0.9397, 0.087, 0.8794], ["O", 0.9992, 0.4946, 0.4875], ["La", 0.5306, 0.0067, 0.9335], ["O", 0.9047, 0.082, 0.7948], ["O", 0.7023, 0.6685, 0.8], ["O", 0.5461, 0.1993, 0.9704], ["N", 0.3715, 0.3654, 0.4601], ["La", 0.8536, 0.3501, 0.7267], ["O", 0.2983, 0.9859, 0.9547], ["O", 0.0006, 0.7146, 0.5791], ["N", 0.868, 0.2513, 0.5401], ["O", 0.7649, 0.6334, 0.6587], ["Hf", 0.85, 0.1788, 0.9222], ["O", 0.7005, 0.9207, 0.734], ["O", 0.6769, 0.8857, 0.546], ["O", 0.075, 0.8693, 0.8833], ["O", 0.5234, 0.5631, 0.6787], ["O", 0.3743, 0.8667, 0.45], ["La", 0.3572, 0.0924, 0.5311], ["Hf", 0.9372, 0.5362, 0.9211], ["O", 0.9794, 0.5129, 0.7247], ["La", 0.7492, 0.0704, 0.6701], ["N", 0.4683, 0.406, 0.6106], ["La", 0.6479, 0.6815, 0.7248], ["La", 0.7054, 0.0923, 0.5247], ["O", 0.4661, 0.7935, 0.9549], ["O", 0.1634, 0.1119, 0.8233], ["O", 0.2661, 0.603, 0.5674], ["La", 0.1451, 0.0985, 0.7384], ["La", 0.1783, 0.8108, 0.5497], ["O", 0.8412, 0.9075, 0.6328], ["La", 0.0346, 0.9954, 0.6278], ["Hf", 0.8295, 0.2972, 0.6021], ["N", 0.0088, 0.6834, 0.9516], ["La", 0.0283, 0.2907, 0.8303], ["O", 0.493, 0.1642, 0.8853], ["La", 0.06, 0.5159, 0.5619], ["Hf", 0.0392, 0.9768, 0.8333], ["O", 0.1144, 0.4924, 0.6344], ["La", 0.523, 0.339, 0.7112], ["La", 0.27, 0.537, 0.8604], ["O", 0.1989, 0.0835, 0.6677], ["O", 0.5218, 0.0158, 0.483], ["La", 0.9341, 0.638, 0.8008], ["O", 0.2114, 0.7202, 0.4822], ["O", 0.2624, 0.5548, 0.9467], ["O", 0.3085, 0.3841, 0.6895], ["O", 0.6727, 0.4611, 0.7442], ["O", 0.1241, 0.1293, 0.9864], ["O", 0.38, 0.1516, 0.7476], ["La", 0.7488, 0.4544, 0.5072], ["O", 0.5261, 0.2177, 0.5462], ["O", 0.157, 0.6153, 0.799], ["La", 0.7873, 0.75, 0.587], ["O", 0.5299, 0.1016, 0.6686], ["O", 0.7459, 0.2749, 0.8831], ["O", 0.8479, 0.6317, 0.879], ["O", 0.0943, 0.9097, 0.7746], ["O", 0.0541, 0.46, 0.8806], ["O", 0.744, 0.6888, 0.4863], ["La", 0.2733, 0.7693, 0.7585], ["La", 0.3738, 0.1904, 0.823], ["N", 0.7561, 0.0451, 0.9514], ["O", 0.4863, 0.4911, 0.8688], ["O", 0.8716, 0.8714, 0.4514], ["O", 0.7833, 0.4704, 0.9549], ["O", 0.6585, 0.923, 0.8766], ["O", 0.6241, 0.626, 0.9845], ["O", 0.185, 0.8361, 0.6306], ["O", 0.3372, 0.7483, 0.8671], ["O", 0.6638, 0.1627, 0.7392], ["O", 0.4543, 0.6834, 0.776], ["Hf", 0.5352, 0.2318, 0.6112], ["O", 0.1424, 0.0447, 0.5626], ["La", 0.3898, 0.4367, 0.5378], ["La", 0.3608, 0.956, 0.6401], ["La", 0.2327, 0.7867, 0.9285], ["O", 0.3682, 0.1461, 0.6045], ["O", 0.0551, 0.2818, 0.753], ["O", 0.6906, 0.2434, 0.4715], ["La", 0.9974, 0.656, 0.6718], ["Hf", 0.5178, 0.0313, 0.7367], ["N", 0.5368, 0.5322, 0.4904], ["Hf", 0.6417, 0.5101, 0.6271], ["O", 0.9502, 0.0209, 0.7066], ["O", 0.8702, 0.4113, 0.8022], ["O", 0.4162, 0.8924, 0.712]]}, "structure_after_r2scan": {"lattice_angstrom": [[10.88, 0.0, 0.0], [0.0, 10.88, 0.0], [0.0, 0.0, 31.261]], "sites_fractional": [["Si", 0.9816, 0.9726, 0.435], ["Si", 0.2677, 0.268, 0.4376], ["Si", 0.9758, 0.4746, 0.4356], ["Si", 0.2646, 0.7659, 0.4359], ["Si", 0.4747, 0.9796, 0.4338], ["Si", 0.7538, 0.2719, 0.4254], ["Si", 0.4763, 0.4784, 0.4432], ["Si", 0.7773, 0.7618, 0.4414], ["Si", 0.1218, 0.3709, 0.3934], ["Si", 0.3714, 0.1292, 0.3916], ["Si", 0.1244, 0.8719, 0.3903], ["Si", 0.3707, 0.6197, 0.3929], ["Si", 0.6116, 0.3892, 0.3882], ["Si", 0.8717, 0.1178, 0.3909], ["Si", 0.6269, 0.8672, 0.3959], ["Si", 0.8767, 0.626, 0.393], ["Si", 0.9988, 0.2463, 0.3488], ["Si", 0.249, 0.001, 0.3481], ["Si", 0.0001, 0.747, 0.3479], ["Si", 0.2469, 0.4965, 0.3494], ["Si", 0.4993, 0.249, 0.3474], ["Si", 0.7449, 0.9938, 0.3489], ["Si", 0.5003, 0.7456, 0.35], ["Si", 0.7502, 0.5048, 0.3478], ["Si", 0.125, 0.125, 0.3045], ["Si", 0.375, 0.375, 0.3045], ["Si", 0.125, 0.625, 0.3045], ["Si", 0.375, 0.875, 0.3045], ["Si", 0.625, 0.125, 0.3045], ["Si", 0.875, 0.375, 0.3045], ["Si", 0.625, 0.625, 0.3045], ["Si", 0.875, 0.875, 0.3045], ["Si", 0.0, 0.0, 0.261], ["Si", 0.25, 0.25, 0.261], ["Si", 0.0, 0.5, 0.261], ["Si", 0.25, 0.75, 0.261], ["Si", 0.5, 0.0, 0.261], ["Si", 0.75, 0.25, 0.261], ["Si", 0.5, 0.5, 0.261], ["Si", 0.75, 0.75, 0.261], ["Si", 0.125, 0.375, 0.2175], ["Si", 0.375, 0.125, 0.2175], ["Si", 0.125, 0.875, 0.2175], ["Si", 0.375, 0.625, 0.2175], ["Si", 0.625, 0.375, 0.2175], ["Si", 0.875, 0.125, 0.2175], ["Si", 0.625, 0.875, 0.2175], ["Si", 0.875, 0.625, 0.2175], ["Si", 0.0, 0.25, 0.174], ["Si", 0.25, 0.0, 0.174], ["Si", 0.0, 0.75, 0.174], ["Si", 0.25, 0.5, 0.174], ["Si", 0.5, 0.25, 0.174], ["Si", 0.75, 0.0, 0.174], ["Si", 0.5, 0.75, 0.174], ["Si", 0.75, 0.5, 0.174], ["Si", 0.125, 0.125, 0.1305], ["Si", 0.375, 0.375, 0.1305], ["Si", 0.125, 0.625, 0.1305], ["Si", 0.375, 0.875, 0.1305], ["Si", 0.625, 0.125, 0.1305], ["Si", 0.875, 0.375, 0.1305], ["Si", 0.625, 0.625, 0.1305], ["Si", 0.875, 0.875, 0.1305], ["Si", 0.005, 0.9955, 0.0869], ["Si", 0.2437, 0.2572, 0.0882], ["Si", 0.0018, 0.4993, 0.0857], ["Si", 0.2505, 0.75, 0.0851], ["Si", 0.5008, 0.9994, 0.0864], ["Si", 0.7518, 0.2495, 0.0868], ["Si", 0.4995, 0.5028, 0.0883], ["Si", 0.7476, 0.7527, 0.0873], ["Si", 0.1362, 0.3878, 0.0395], ["Si", 0.3643, 0.1253, 0.048], ["Si", 0.1254, 0.8708, 0.0394], ["Si", 0.381, 0.6271, 0.0426], ["Si", 0.6257, 0.3799, 0.0457], ["Si", 0.8849, 0.1271, 0.045], ["Si", 0.6295, 0.88, 0.0411], ["Si", 0.8701, 0.6237, 0.045], ["Si", 0.0289, 0.2365, 0.0027], ["Si", 0.2308, 0.0282, 0.9993], ["Si", 0.9765, 0.753, 0.9986], ["Si", 0.2882, 0.4908, 0.9931], ["Si", 0.4747, 0.2691, 0.0102], ["Si", 0.7861, 0.9845, 0.0005], ["Si", 0.5216, 0.7328, 0.9986], ["Si", 0.7256, 0.5237, 0.0005], ["O", 0.5746, 0.2744, 0.8092], ["La", 0.6504, 0.4661, 0.8184], ["La", 0.0439, 0.2096, 0.5142], ["O", 0.6958, 0.1563, 0.5973], ["La", 0.5518, 0.345, 0.9164], ["O", 0.965, 0.289, 0.9586], ["O", 0.3896, 0.3757, 0.9839], ["La", 0.5186, 0.7724, 0.519], ["O", 0.3696, 0.9086, 0.5581], ["O", 0.0494, 0.0236, 0.4766], ["O", 0.2188, 0.3733, 0.8134], ["O", 0.1909, 0.6602, 0.7042], ["Hf", 0.8699, 0.9359, 0.7544], ["O", 0.1848, 0.3384, 0.5538], ["La", 0.1619, 0.4652, 0.7428], ["N", 0.7885, 0.4908, 0.5806], ["O", 0.8857, 0.7614, 0.7358], ["La", 0.8545, 0.8479, 0.9012], ["O", 0.8775, 0.8666, 0.9865], ["O", 0.8651, 0.3685, 0.4394], ["O", 0.5077, 0.0038, 0.8005], ["O", 0.8815, 0.8657, 0.8212], ["La", 0.1899, 0.2919, 0.6302], ["La", 0.5292, 0.7955, 0.8316], ["O", 0.9602, 0.2364, 0.6331], ["N", 0.6777, 0.3439, 0.651], ["La", 0.6873, 0.1094, 0.8299], ["La", 0.3107, 0.5932, 0.6433], ["O", 0.5729, 0.6575, 0.58], ["O", 0.9348, 0.089, 0.8811], ["O", 0.993, 0.5021, 0.486], ["La", 0.5281, 0.0033, 0.9349], ["O", 0.8969, 0.0935, 0.7963], ["O", 0.6917, 0.672, 0.8015], ["O", 0.5415, 0.1973, 0.9713], ["N", 0.3562, 0.3852, 0.4546], ["La", 0.835, 0.3487, 0.7279], ["O", 0.2957, 0.9822, 0.9556], ["O", 0.99, 0.7251, 0.5762], ["N", 0.8573, 0.2623, 0.5382], ["O", 0.7515, 0.6472, 0.6562], ["Hf", 0.8503, 0.18, 0.9254], ["O", 0.6888, 0.9354, 0.7345], ["O", 0.668, 0.8961, 0.5429], ["O", 0.0743, 0.8712, 0.8814], ["O", 0.5121, 0.5797, 0.6762], ["O", 0.3752, 0.8679, 0.4456], ["La", 0.3417, 0.1031, 0.531], ["Hf", 0.9318, 0.5383, 0.9221], ["O", 0.957, 0.5215, 0.7242], ["La", 0.7361, 0.0767, 0.6682], ["N", 0.4541, 0.4159, 0.6099], ["La", 0.6399, 0.6886, 0.7249], ["La", 0.6901, 0.1031, 0.5238], ["O", 0.4637, 0.7915, 0.9559], ["O", 0.1605, 0.1177, 0.8232], ["O", 0.2561, 0.6138, 0.5675], ["La", 0.1469, 0.1085, 0.7388], ["La", 0.1695, 0.8205, 0.5497], ["O", 0.8338, 0.9133, 0.6314], ["La", 0.0246, 0.0056, 0.6283], ["Hf", 0.8185, 0.3078, 0.6005], ["N", 0.009, 0.6864, 0.951], ["La", 0.0147, 0.293, 0.8287], ["O", 0.4943, 0.159, 0.886], ["La", 0.047, 0.525, 0.5614], ["Hf", 0.0346, 0.9844, 0.8333], ["O", 0.0986, 0.5038, 0.6335], ["La", 0.5071, 0.3528, 0.7069], ["La", 0.2507, 0.5362, 0.8599], ["O", 0.1886, 0.0975, 0.6671], ["O", 0.5095, 0.0238, 0.4818], ["La", 0.9202, 0.6479, 0.8004], ["O", 0.2157, 0.7259, 0.4818], ["O", 0.2598, 0.5546, 0.9477], ["O", 0.2926, 0.3987, 0.6883], ["O", 0.6538, 0.4695, 0.7446], ["O", 0.1253, 0.1298, 0.9861], ["O", 0.3788, 0.1804, 0.7489], ["La", 0.7417, 0.4651, 0.5063], ["O", 0.513, 0.2332, 0.5442], ["O", 0.1433, 0.6245, 0.7983], ["La", 0.7789, 0.76, 0.5837], ["O", 0.5177, 0.1101, 0.6661], ["O", 0.7451, 0.2742, 0.8868], ["O", 0.8432, 0.6361, 0.8807], ["O", 0.0828, 0.9208, 0.7732], ["O", 0.0446, 0.4592, 0.8813], ["O", 0.7416, 0.6968, 0.486], ["La", 0.2596, 0.7791, 0.7584], ["La", 0.3728, 0.2179, 0.8252], ["N", 0.7538, 0.042, 0.9514], ["O", 0.4432, 0.4356, 0.8647], ["O", 0.8742, 0.8757, 0.4505], ["O", 0.7799, 0.4694, 0.9554], ["O", 0.6528, 0.9231, 0.8773], ["O", 0.6231, 0.626, 0.9845], ["O", 0.1768, 0.8462, 0.629], ["O", 0.3397, 0.7436, 0.867], ["O", 0.6552, 0.1803, 0.7329], ["O", 0.4507, 0.7038, 0.7712], ["Hf", 0.5238, 0.242, 0.6092], ["O", 0.1287, 0.0551, 0.5625], ["La", 0.3797, 0.452, 0.538], ["La", 0.3491, 0.9699, 0.6406], ["La", 0.2317, 0.7866, 0.9277], ["O", 0.356, 0.1579, 0.603], ["O", 0.04, 0.2854, 0.7506], ["O", 0.68, 0.249, 0.4687], ["La", 0.9774, 0.6655, 0.6715], ["Hf", 0.5092, 0.0518, 0.7378], ["N", 0.5312, 0.5411, 0.4882], ["Hf", 0.6305, 0.5243, 0.6252], ["O", 0.9376, 0.0351, 0.7062], ["O", 0.8549, 0.4177, 0.8025], ["O", 0.3859, 0.9264, 0.715]]}, "definitions": "The barrier for holes is the channel's valence edge less the insulator's, and that for electrons is the insulator's conduction edge less the channel's. By our own rule, the glass's valence edge passes over one filled level for every 20 anions, which in oxides usually puts it 0.2 to 0.7 eV under the highest, and with nitrogen can put it further. Its conduction edge passes over up to as many empty levels that are spread over fewer than ten atoms.", "run_times": ["r²SCAN and HSE06 on the channel's crystal in our DFT code (8 atoms): 26 s on 16 vCPUs (Intel Xeon).", "melt, quench and vibrations of the glass with PET-MAD, 6 runs (91 atoms): 1,690 to 2,629 s each on 4 vCPUs (AMD EPYC).", "r²SCAN relaxation of the glass in our DFT code, 6 runs (91 atoms): 607 to 926 s each on 16 vCPUs (AMD EPYC, Intel Xeon).", "levels of the glass in our DFT code, once with HSE06 and twice with dielectric-dependent PBE0, 6 runs (91 atoms): 350 to 591 s each on 16 vCPUs (AMD EPYC, Intel Xeon).", "melt and quench of the insulator on the channel with PET-MAD, 10 runs (204 atoms): 463 to 1,085 s each on 16 vCPUs (AMD EPYC, Intel Xeon).", "r²SCAN relaxation of the stack in our DFT code, 10 runs (204 atoms): 148 to 405 s each on 16 vCPUs (AMD EPYC, Intel Xeon)."]}